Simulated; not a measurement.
{"formula": "La3PS2", "space_group": "P-3m1", "property": "plasma frequency and Fermi velocity", "method": {"name": "r²SCAN+rVV10", "program": "The DFT code and BoltzTraP2 26.3.1", "known_error": "In our tests on 28 metals, its plasma frequencies missed the measured ones by 13% in the median and were mostly too high, most of all in the magnets Fe and FeSn, at 1.7 and 2.6 times the measured."}, "notes": ["BoltzTraP2 interpolated the bands from 1103 irreducible k-points. The sums over the Fermi surface are at 300 K, without spin–orbit coupling. The plasma frequency is Drude's, unscreened. All electrons are taken to have one mean free path λ, which isn't calculated. Correlations that make electrons heavier are left out."], "caution": "The crystal's structure or ground state is in some doubt; see the notes after the results.", "structure": {"cell": {"a": 4.196, "c": 10.247}, "sites": [["La", "1a", 0, 0, 0], ["La", "2d", "1/3", "2/3", 0.3349], ["P", "1b", 0, 0, 0.5], ["S", "2d", "1/3", "2/3", 0.8368]], "relaxed_in": "r²SCAN+rVV10", "starting_structure": "a calculated one from the Open Quantum Materials Database"}, "values": {"plasma_frequency_eV": 4.39, "rms_fermi_velocity_1e5_m_per_s": 6.81, "resistivity_times_mean_free_path_1e-16_ohm_m2": 18.2, "lowest_plasma_frequency_eV": 4.35, "highest_plasma_frequency_eV": 4.47, "resistivity_times_mean_free_path_along_best_axis_1e-16_ohm_m2": 18.2, "resistivity_times_mean_free_path_along_worst_axis_1e-16_ohm_m2": 18.2}, "ground_state": {"method": "r²SCAN+rVV10", "program": "dft", "energy_above_hull_meV_per_atom": 13, "magnetic_order": "none"}, "notes_on_the_results": {"notes": ["The plasma frequency is 4.35 eV in the ab plane and 4.47 along c, with a root mean square of 4.39. On their own k-mesh, these sums have 0.41 states per eV and atom at the Fermi level.", "The remaining notes are on the crystal's structure and ground state.", "The crystal lies 13 meV per atom above another structure of this formula, one from Alexandria in space group Immm."]}, "run_times": {"this_property": ["r²SCAN+rVV10 single point with band energies (6 atoms, 400 k-points, bands at 68 k-points): 14 s on 4 vCPUs (AMD EPYC).", "r²SCAN+rVV10 single point with band energies, 6 runs (6 atoms, 400 k-points): from 7 s (bands at 168 k-points) to 15 s (bands at 1,103 k-points) on 16 vCPUs (AMD EPYC), summing to 60 s.", "BoltzTraP2, band interpolation and Boltzmann transport, 4 runs (6 atoms, 3 bands): from 6 s (68 irreducible k-points) to 11 s (1,103 irreducible k-points) on 4 vCPUs (AMD EPYC), summing to 30 s.", "Together these used 19 vCPU-minutes."]}}